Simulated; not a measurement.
{"formula": "La5AgGa4", "space_group": "P4/mmm", "property": "optical response and colour of a metal", "method": {"name": "r²SCAN", "program": "dft", "known_error": "In our tests on 21 metals, its reflectance near 633 nm missed the measured one by 4 percentage points in the median, but by 19 to 28 in copper, TiN and AuAl₂, and in an earlier test by 38 in VN."}, "notes": ["The spectrum is that of independent particles, without local fields or spin–orbit coupling. The free electrons' damping isn't calculated, but taken as 0.1 eV. The transitions between bands are smeared by 0.1 eV, and their lifetimes, which would smooth peaks and dips, are left out.", "A reflectance is a flat surface's at normal incidence, and the colour is that of its mirror reflection in daylight. They and ε are means over polarisations. The film is free-standing and has that mean ε, and the sunlight is AM1.5G. The sphere is far smaller than the wavelength, and a value for a range is a mean over photon energy.", "r²SCAN misplaces the f levels of La, so the transitions from or to them are unreliable.", "The lowest plasmon is taken as the first energy at which ε₁ rises through zero with an ε₂ under 2, or under 5 if that zero is sharp. The strongest peak of energy loss can lie far higher. Over 8 eV ε₁ often grazes zero, so the plasmon can be many eV wide, and another zero could have counted. Its energy hasn't been tested against measurement."], "values": {"unscreened_plasma_energy_of_free_electrons_eV": 2.9, "least_unscreened_plasma_energy_over_polarisations_eV": 2.01, "polarisation_of_plasmon_and_onset": "across c", "lowest_plasmon_eV": 11.15, "interband_onset_eV": null, "reflectance_percent": {"450 nm": 60, "550 nm": 61, "633 nm": 62, "650 nm": 62}, "permittivity_at_633_nm": {"ε1": -6.5, "ε2": 23}, "interband_ε2": {"0.5 eV": 36, "0.75 eV": 43, "1 eV": 49, "1.25 eV": 49, "1.5 eV": 34, "2 eV": 22, "3 eV": 9.5, "5 eV": 6.6}, "plasmonic_quality_−ε1/ε2_at_633_nm": 0.28, "colour_CIELAB": {"L*": 83, "a*": -2, "b*": 1, "C*": 2}, "sunlight_absorbed_by_an_opaque_piece_percent": 37, "daylight_through_a_10_nm_film_percent": 21, "width_of_hyperbolic_range_eV": 0.0, "absorption_of_a_small_sphere_in_water_um2_per_um3": {"400 to 700 nm": 18, "700 to 1350 nm": 3.8}, "mean_interband_ε2_from_800_to_2500_nm": 43}, "structure": {"cell": {"a": 3.747, "c": 19.231}, "sites": [["La", "1a", 0, 0, 0], ["La", "2g", 0, 0, 0.1977], ["La", "2g", 0, 0, 0.394], ["Ag", "1d", 0.5, 0.5, 0.5], ["Ga", "2h", 0.5, 0.5, 0.0985], ["Ga", "2h", 0.5, 0.5, 0.2994]], "relaxed_in": "r²SCAN", "starting_structure": "a calculated one from the Alexandria database"}, "ground_state": {"method": "r²SCAN", "program": "dft", "energy_above_hull_meV_per_atom": 52, "magnetic_order": "none"}, "notes_on_the_results": {"notes": ["The free electrons' plasma energy is 2.90 eV (3.2 across c and 2.0 along c). The plasmon is given for light polarised across c, where the crystal conducts best. That polarisation's ε₁ first rises through zero at 0.56 eV, but with an ε₂ of 36 that is too damped to count as a plasmon. The lowest zero that is sharp, or has little loss, is the plasmon at 11.15 eV.", "Up to 8 eV, the mean ε₂ of the transitions between bands has local peaks of 49 at 1.1 eV and 6.8 at 5.1 eV. For light polarised across c, the ε₂ of the transitions between bands is already over 1 at 0.3 eV, the lowest energy that is looked at, so no onset is given. A clear window, in which it stays under 1 just above the plasmon, is looked for only where the plasmon lies under 5 eV.", "Between 0.5 and 5 eV, a small sphere of it in water absorbs with its most prominent peak at 4.44 eV, where its cross-section for each volume is 89 μm² per μm³ and ε is −2.6 + 5.2i for the polarisation that absorbs most. The sphere's plasmon needs ε₁ near −3.5 and a small ε₂.", "From 0.3 eV, the lowest energy that is looked at, to 0.55 eV, ε₁ is negative for one polarisation and positive for another, and that is the widest of several such stretches. But to count as hyperbolic it has to be larger in size than ε₂ in both, and no such range is 0.05 eV wide. Within that stretch it comes nearest at 0.43 eV, where ε is −21 + 48i across c and 21 + 49i along c."]}, "run_times": {"this_property": ["r²SCAN single point with independent-particle optics (10 atoms, 256 k-points, 128-point k-mesh for the optics, 200 bands, k·p interpolation between the k-points): 2.4 min on 4 vCPUs (AMD EPYC)."]}}